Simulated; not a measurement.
{"formula": "Y4CrOS6", "space_group": "Pmn2_1", "property": "Bader charges", "method": {"name": "r²SCAN, with Bader's analysis of the density", "program": "our DFT code", "known_error": "In our tests on over 100 crystals, our DFT code's and VASP's mean charges of an element differed by 0.01 e in the median, and by about 0.3 e at most, in perchlorates, where our DFT code's match a calculation with all the electrons."}, "notes": ["Sites are numbered by element in the order of the structure's list, and are given only where an element's atoms differ by 0.05 e or more.", "A Bader charge is not an oxidation state: in a salt it's usually smaller, and in an alloy it also counts how the atoms share the space.", "Our own script averages the atoms' charges, and gives any maximum of the density on a bond between two like atoms of a non-metal or metalloid to those atoms.", "The remaining notes are on the crystal's structure and ground state.", "r²SCAN can choose the wrong magnetic order, or give one to a crystal that really has none.", "r²SCAN puts the magnetic metals Cr, Fe and Co too low in energy beside many of their compounds, so this crystal's energy above the hull may be too high."], "caution": "The crystal's structure or ground state is in some doubt; see the notes after the results.", "values": {"mean_charges_e": {"Y": 2.07, "Cr": 1.18, "O": -1.45, "S": -1.33}, "charges_of_unlike_sites_e": {"S1": -1.3, "S2": -1.34, "S3": -1.34, "S4": -1.36, "S5": -1.33, "S6": -1.32, "S7": -1.34, "S8": -1.34}, "mean_basin_volumes_Å3": {"Y": 14.0, "Cr": 11.1, "O": 13.4, "S": 25.4}}, "structure": {"cell": {"a": 9.067, "b": 15.716, "c": 6.538}, "sites": [["Y", "2a", 0, 0.0496, 0], ["Y", "2a", 0, 0.45, 0.4601], ["Y", "2a", 0, 0.5836, 0.9908], ["Y", "2a", 0, 0.8996, 0.5306], ["Y", "4b", 0.1999, 0.6506, 0.4628], ["Y", "4b", 0.2072, 0.8545, 0.9946], ["Cr", "2a", 0, 0.252, 0.8199], ["Cr", "2a", 0, 0.2531, 0.3192], ["O", "2a", 0, 0.5823, 0.3333], ["O", "2a", 0, 0.9162, 0.8688], ["S", "2a", 0, 0.1256, 0.6175], ["S", "2a", 0, 0.3772, 0.0533], ["S", "2a", 0, 0.7171, 0.7374], ["S", "2a", 0, 0.7779, 0.2473], ["S", "4b", 0.1858, 0.1873, 0.0983], ["S", "4b", 0.187, 0.3113, 0.5658], ["S", "4b", 0.1942, 0.9818, 0.2902], ["S", "4b", 0.2008, 0.5176, 0.7358]], "relaxed_in": "r²SCAN", "starting_structure": "a guess, made by putting other elements into another crystal's structure, and relaxing or resizing it with learned potentials"}, "ground_state": {"method": "r²SCAN", "program": "our DFT code", "energy_above_hull_meV_per_atom": 60, "magnetic_order": "ferrimagnetic"}, "notes_on_the_results": {"notes": ["The remaining notes are on the crystal's structure and ground state.", "The crystal's relaxation began in space group P6_3mc with 24 atoms in the primitive cell, and didn't keep that symmetry.", "Its opposed Cr moments are equal, as in an antiferromagnet, and it counts as ferrimagnetic only because no symmetry relates their sites.", "Against the structure on which the magnetic orders were first compared, the lowest one's relaxation shifts atoms by up to 0.30 Å.", "Without a U, the gap in r²SCAN of a compound with moments on an open d shell can be several times too narrow."]}, "run_times": {"this_property": ["Our DFT code, r²SCAN single point with Bader charges (48 atoms, 40 k-points, spin-polarised): 2.8 min on 16 vCPUs (AMD EPYC)."]}}